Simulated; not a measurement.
{"formula": "HfFeCo", "space_group": "Imma", "property": "magnetocrystalline anisotropy and orbital moments", "method": {"name": "r²SCAN with spin–orbit coupling, in the projected form, by second variation, summed by tetrahedra, without the spins' canting", "program": "dft", "known_error": "On 20 ferromagnetic metals in our tests, given their measured structures and orders, it had the measured easy direction for 16 and the anisotropy constant within a factor of two for 10, but another order can reverse its sign. r²SCAN has no unique form for spins that can tilt. On 60 random magnets with small cells, in the DFT code but with smearing, older PAW data and coarser k-meshes, the spin–orbit part in its multicollinear form, which we trust less, differed from the projected form's by a median of 21%, and had the other sign for 6."}, "notes": ["The anisotropy field is 2K/M, the magnetic hardness is √(K/μ₀M²), and the bound on the energy product is for a coercivity as large as that field.", "With so heavy an element, second variation can be a third off a self-consistent result.", "The anisotropy is for 0 K, and includes the dipolar energy. We haven't tested the orbital moments against measurements.", "The remaining notes are on the crystal's structure and ground state.", "r²SCAN puts the magnetic metals Cr, Fe and Co too low in energy beside many of their compounds, so one that has been made can seem unstable, most of all where that element is among its competing phases.", "r²SCAN can give a metal moments that are too large, or that the real one lacks, and can choose the wrong order."], "structure": {"cell": {"a": 4.874, "b": 5.059, "c": 6.848}, "sites": [["Hf", "4e", 0, 0.25, 0.6231], ["Fe", "4c", 0.25, 0.25, 0.25], ["Co", "4a", 0, 0, 0]], "relaxed_in": "r²SCAN", "starting_structure": "a calculated one from the Alexandria database"}, "values": {"anisotropy_constant_MJ_per_m3": 0.31, "anisotropy_energy_meV_per_magnetic_atom": 0.041, "easy_axis": "c", "hard_axis": "a", "direction_is_clear_of_the_k_point_error": true, "anisotropy_field_T": 0.96, "magnetic_hardness_parameter": 0.77, "bound_on_the_energy_product_kJ_per_m3": 130, "spin_magnetisation_T": 0.81, "orbital_moments_μB": {"spins along c": {"Hf": -0.041, "Fe": 0.061, "Co": 0.103}, "spins along b": {"Hf": -0.032, "Fe": 0.052, "Co": 0.098}}}, "ground_state": {"method": "r²SCAN", "program": "dft", "energy_above_hull_meV_per_atom": 49, "magnetic_order": "ferromagnetic"}, "notes_on_the_results": {"notes": ["Spin–orbit coupling is added to the collinear state by second variation. In r²SCAN the spin moments within atomic spheres are Hf −0.41, Fe 2.52, Co 1.35 μB. The magnetic atoms are taken to be those of Fe and Co.", "The easiest direction is c. Spins along b cost 0.041 meV per magnetic atom more, and along a, the hardest, 0.513. The barrier between the first two is K = 0.310 MJ/m³, to within about 0.041 from the k-points and how they are summed.", "In meV per magnetic atom, the energy along b less that along c is made of +0.044 from spin–orbit coupling in second variation with smearing, −0.010 from removing the smearing and +0.007 from the dipolar fields between the atoms (without a sample's shape). Half the change in each element's spin–orbit energy is Hf −0.045, Fe −0.007, Co +0.095. That splits what two elements cause together equally between them, and would add up to the first part if second order were exact.", "Orbital moments are means over a site's atoms, projected on orthogonalised (Löwdin) atomic orbitals, in second variation, and positive where parallel to the atom's spin.", "The dipolar part is summed over the spin density of the run without spin–orbit coupling. It leaves out each atom's field on itself, taking an atom to be all the points that lie nearest to it. With touching spheres as the atoms, it would be +0.0069 meV per magnetic atom, in place of +0.0071.", "In its projected form, r²SCAN sees the spin density only along the direction that is being tested, so a tilt of the spins away from that direction has no exchange field. Symmetry lets the spins cant when they lie along some of these directions. The projected form leaves out the energy of that canting, which can exceed the whole anisotropy, and reverse its sign.", "The finest k-mesh has 13,824 points. The directions' energies are summed on it by tetrahedra, which have no smearing but converge more slowly with the k-mesh. The density, the spin and orbital moments and the elements' shares have a Gaussian smearing of 0.1 eV. The PAW data and the cutoff, of 561 eV, are the defaults of the DFT code."]}, "run_times": {"this_property": ["r²SCAN single point (6 atoms, 8×8×8 k-mesh, spin-polarised): 42 s on 4 vCPUs (Intel Xeon).", "NumPy and SciPy, dipolar sum over the spin density: 4 s on 4 vCPUs (Intel Xeon).", "r²SCAN single point with force-theorem magnetic anisotropy, continued from the converged state, 2 runs (6 atoms, 8×8×8 k-mesh, spin-polarised): 5.7 min (16×16×16 k-mesh for the non-self-consistent bands) and 14 min (24×24×24 k-mesh for the non-self-consistent bands) on 4 vCPUs (Intel Xeon).", "Together these used 81 vCPU-minutes."]}}